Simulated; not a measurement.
{"formula": "LaNiIrO6", "space_group": "P312", "property": "core-level binding energy in X-ray photoemission", "of": {"line": "O 1s"}, "method": {"name": "HSE06 without the valence electrons' spin–orbit coupling, with a core electron taken out of one atom in a supercell of 72 atoms, and the valence electrons relaxed (ΔSCF)", "program": "dft", "known_error": "In our tests without moments, this calculation in HSE06 missed 25 measured lines of B to Ti by 0.45 eV on average, mostly on the low side."}, "notes": ["The spins were started in the crystal's antiferromagnetic order, but without its U.", "Counted from the valence band's top, an energy tells as much of that top as of the atom's charge, and a spectrum that is counted from the Fermi level would lie higher.", "The energies are the calculation's own, with no measured line to set their scale. In the supercell, the DFT code's search for a lower state of the electrons was off. Satellites, vibrations and surfaces are left out.", "The remaining notes are on the crystal's structure and ground state.", "With spin–orbit coupling a gap in r²SCAN+U is usually too narrow, so it needn't be nearer the real one than the gap without.", "The magnetic orders were compared without spin–orbit coupling, which is strong on Ir, and can change which is lowest.", "r²SCAN+U can choose the wrong magnetic order, or give one to a crystal that really has none."], "caution": "The crystal's structure or ground state is in some doubt; see the notes after the results.", "values": {"binding_energy_from_the_valence_band_top_eV": 526.56, "counted_from": "the valence band's top"}, "structure": {"cell": {"a": 5.102, "c": 5.193}, "sites": [["La", "1a", 0, 0, 0], ["Ni", "1d", "1/3", "2/3", 0.5], ["Ir", "1f", "2/3", "1/3", 0.5], ["O", "6l", 0.3718, 0.0044, 0.7056]], "relaxed_in": "r²SCAN+U (U = 2.4 eV on Ni)", "starting_structure": "a calculated one from the Alexandria database"}, "ground_state": {"method": "r²SCAN+U", "program": "dft", "energy_above_hull_meV_per_atom": 42, "magnetic_order": "antiferromagnetic", "kind_of_order_is_decided_in_this_method": false}, "notes_on_the_results": {"notes": ["The same calculation in plain r²SCAN gives 528.22 eV. Part of that difference is the core's own, and alike in all of the element's crystals.", "The hole leaves the supercell charged. The DFT code adds 0.17 eV for its periodic images, with the electrons' permittivity of 8.7 to 15.4 that it gives in PBEsol+U.", "The remaining notes are on the crystal's structure and ground state.", "The magnetic order is undecided, since the states that were compared may fill their orbitals differently.", "In its magnetic order, a distortion strains the crystal by up to 1.6% and shifts atoms by up to 0.06 Å, which is averaged out in the structure that is given.", "The crystal has moments on Ir, which has no U, and in our tests on such compounds the gap in r²SCAN+U was typically a third of HSE06's."]}, "run_times": {"this_property": ["HSE06 single point (18 atoms, 32 k-points, spin-polarised): 7.0 min on 16 vCPUs (AMD EPYC).", "PBEsol+U DFPT permittivity and Born charges with their ground state (18 atoms, 150 k-points, further k-points of its own for the field's response, spin-polarised): 2.0 min on 16 vCPUs (AMD EPYC).", "pydefect, image-charge correction: 2 s on 4 vCPUs (AMD EPYC).", "HSE06 ΔSCF core-level binding energy from a ground state and a core-hole run (72 atoms, 8 k-points, spin-polarised): 2.0 h on 32 vCPUs (Intel Xeon).", "r²SCAN+U single point (18 atoms, 32 k-points, spin-polarised): 15 s on 4 vCPUs (AMD EPYC).", "r²SCAN single point (18 atoms, 32 k-points, spin-polarised): 56 s on 4 vCPUs (AMD EPYC).", "r²SCAN ΔSCF core-level binding energy from a ground state and a core-hole run (72 atoms, 8 k-points, spin-polarised): 5.4 min on 16 vCPUs (AMD EPYC).", "Together these used 68 vCPU-hours."]}}